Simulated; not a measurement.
{"formula": "LaEuPd2As2", "space_group": "P-3m1", "property": "plasma frequency and Fermi velocity", "method": {"name": "r²SCAN", "program": "The DFT code and BoltzTraP2 26.3.1", "known_error": "In our tests on 28 metals, its plasma frequencies missed the measured ones by 13% in the median and were mostly too high, most of all in the magnets Fe and FeSn, at 1.7 and 2.6 times the measured."}, "notes": ["BoltzTraP2 interpolated the bands from 556 irreducible k-points. The sums over the Fermi surface are at 300 K, without spin–orbit coupling. The plasma frequency is Drude's, unscreened. All electrons are taken to have one mean free path λ, which isn't calculated. Correlations that make electrons heavier are left out.", "These are the figures of the magnetic order that is given, and can change much with that order.", "The remaining notes are on the crystal's structure and ground state.", "r²SCAN puts Eu's filled 4f levels too high, which narrows the gap of a compound of divalent Eu or closes it, and its volume can be 5% too small. It also binds trivalent Eu too weakly, by about 0.6 eV for each Eu atom beyond its usual error, in our test against measurement.", "r²SCAN can choose the wrong magnetic order in a metal."], "caution": "The crystal's structure or ground state is in some doubt; see the notes after the results.", "values": {"plasma_frequency_eV": 2.34, "rms_fermi_velocity_1e5_m_per_s": 2.78, "resistivity_times_mean_free_path_1e-16_ohm_m2": 29.6, "lowest_plasma_frequency_eV": 0.75, "highest_plasma_frequency_eV": 2.82, "resistivity_times_mean_free_path_along_best_axis_1e-16_ohm_m2": 20.3, "resistivity_times_mean_free_path_along_worst_axis_1e-16_ohm_m2": 337}, "structure": {"cell": {"a": 4.348, "c": 8.182}, "sites": [["La", "1a", 0, 0, 0], ["Eu", "1b", 0, 0, 0.5], ["Pd", "2d", "1/3", "2/3", 0.2533], ["As", "2d", "1/3", "2/3", 0.7533]], "relaxed_in": "r²SCAN", "starting_structure": "a calculated one from the Open Quantum Materials Database"}, "ground_state": {"method": "r²SCAN", "program": "dft", "energy_above_hull_meV_per_atom": 0, "magnetic_order": "antiferromagnetic", "kind_of_order_is_decided_in_this_method": false}, "notes_on_the_results": {"notes": ["The plasma frequency is 2.82 eV in the ab plane and 0.75 along c, with a root mean square of 2.34. On their own k-mesh, these sums have 0.61 states per eV and atom at the Fermi level.", "The resistivity times λ is 20.3 × 10⁻¹⁶ Ω m² in the ab plane and 337 along c, with a harmonic mean of 29.6.", "The remaining notes are on the crystal's structure and ground state.", "The magnetic order is undecided, since the lowest states are too close to rank with confidence."]}, "run_times": {"this_property": ["r²SCAN single point with band energies, 6 runs (12 atoms, 432 k-points, spin-polarised): from 20 s (bands at 80 k-points) to 1.8 min (bands at 278 k-points) on 16 vCPUs, summing to 5.8 min.", "BoltzTraP2, band interpolation and Boltzmann transport, 3 runs (12 atoms, 22 bands): from 5 s (80 irreducible k-points) to 7 s (556 irreducible k-points) on 4 vCPUs (AMD EPYC), summing to 18 s.", "Together these used 94 vCPU-minutes."]}}